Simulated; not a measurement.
{"formula": "Ta2O5", "space_group": "C2/c", "property": "a dopant's or impurity's charge states, levels and formation energy", "of": {"defect": "Ga on Ta's site"}, "series": ["Guests on Ta's site in Ta2O5 (C2/c)", "Ga on Ta's site in different crystals"], "results": {"r²SCAN": {"method": {"name": "r²SCAN supercell at one k-point, searched from several starting structures in PBEsol, corrected for its size, and set against HSE06's band edges, with the energies of the states that are stable or nearly so from a larger supercell of 168 atoms", "program": "VASP 6.6.1 for the supercells and the alignment of the band edges, and our DFT code for the host's permittivities, gap in HSE06 and competing phases, with our own scripts for the search, the relaxations and the size correction", "known_error": "As it's run here, against 16 measured levels of s and p elements on a site (12 in Si or Ge), this method was 0.09 eV off on average, or 7% of the gap (34% at worst), where guessing mid-gap is 31% off. That passed our mark. It gave no value for 2 more. The tests of the method as it's run here weren't blind: the calculation, and our rules for which values count, were refined after results on those cases had been seen, though nothing was fitted to them. Formation energies were checked only for 8 interstitial 3d metals in Si, and were 0.43 eV (16%) from measured ones on average, and mostly too low.", "formation_energies": "They are VASP's, all raised by 0.07 eV, which is our DFT code's difference from it on single points at a charge of −2, each with its own elements. That is because VASP's PAW files here are lighter."}, "values": {"host_band_gap_in_HSE06_eV": 4.74, "stable_charges": [0, -1, -2], "further_charges_may_be_stable": true, "transition_levels": [{"charges": "0/-1", "above_valence_band_eV": 0.85, "below_conduction_band_eV": 3.89}, {"charges": "-1/-2", "above_valence_band_eV": 1.23, "below_conduction_band_eV": 3.51}], "formation_energy_with_fermi_level_at_valence_band_top_eV": {"0": 4.08, "-1": 4.92, "-2": 6.16}, "formation_energy_with_fermi_level_in_mid_gap_eV": 1.42, "growth_for_these_energies": {"favours_the_defect": "most", "chemical_potentials_from_elements_at_0_K_eV": {"Ga": -3.66, "Ta": -8.07}, "in_equilibrium_with": ["O₂ gas at 1000 K and 1 bar", "solid GaTaO₄ (structure by analogy)"]}, "unpaired_electrons": {"0": 0, "-1": 1, "-2": 0}}, "bader_charges": {"method": "Bader's partition of r²SCAN's density in our DFT code, on VASP's structures and spins, in units of e. They are usually much smaller than formal charges.", "by_the_cell's_charge": {"0": {"guest": 2.07, "atom_that_it_replaces": 3.05, "nearest_neighbours": [{"element": "O", "count": 6, "mean_charge": -1.05, "in_the_perfect_crystal": -1.23}]}, "−1": {"guest": 2.07, "atom_that_it_replaces": 3.05, "nearest_neighbours": [{"element": "O", "count": 6, "mean_charge": -1.15, "in_the_perfect_crystal": -1.23}]}, "−2": {"guest": 2.07, "atom_that_it_replaces": 3.05, "nearest_neighbours": [{"element": "O", "count": 6, "mean_charge": -1.22, "in_the_perfect_crystal": -1.23}]}}}, "second_code": {"method": "Our DFT code repeated the stable states in r²SCAN as single points on VASP's structures and spins, with its own PAW files and its own energies of the elements. It then searched each for a lower electronic state, with the spin free and the atoms held. The structures, the band edges, any change in a larger supercell and any hydrogen-like estimate are taken from the first calculation, so those aren't checked.", "levels_above_valence_band": {"(0/−1)": {"VASP_eV": 0.85, "dft_eV": 0.9, "difference_as_percent_of_the_gap": 1.0}, "(−1/−2)": {"VASP_eV": 1.23, "dft_eV": 1.22, "difference_as_percent_of_the_gap": -0.2}}, "formation_energy_from_the_elements_in_mid_gap": {"VASP_eV": 5.76, "dft_eV": 5.82, "difference_as_percent": 1.1}, "search_by_charge": {"0": "It found no state more than 0.05 eV lower.", "−1": "It found no state more than 0.05 eV lower.", "−2": "It found no state more than 0.05 eV lower."}}, "g0w0": {"method": "Our DFT code ran G₀W₀ from r²SCAN, without spin–orbit coupling, on the host's own cell, with a k-mesh of 3×3×3, and on the defect's closed shells, with the supercell's 70 sites and one k-point. A closed shell's quasiparticle gives the level with the atoms held, and our own code corrects that for the cell's size, taking its charge as a point. VASP's energy of the relaxation that follows is added where an electron leaves, and subtracted where one arrives. A level that takes several electrons at once is the mean of its steps. These levels weren't converged in the cell's size or checked against measurements, and a d or f level can depend strongly on the functional from which G₀W₀ starts.", "host's_gap_eV": 4.9, "levels": {"(0/−1)": {"r²SCAN's_level_as_percent_of_HSE06's_gap": 18, "G₀W₀'s_level_above_its_valence_band_eV": 1.18, "as_percent_of_its_gap": 24, "steps": [{"from_charge": 0, "to_charge": -1, "G₀W₀'s_level_with_the_atoms_held_eV": 4.82, "r²SCAN's_relaxation_energy_eV": 3.65, "change_in_a_larger_supercell_eV": 0.02}]}}}}, "HSE06": {"method": {"name": "HSE06 supercell at one k-point, with the atoms relaxed from where r²SCAN left them after a search in PBEsol, and corrected for its size, with r²SCAN's changes of energy in a larger supercell of 168 atoms", "program": "Our DFT code, after the semilocal runs in VASP 6.6.1, with our own scripts for the search, the relaxations and the size correction", "known_error": "As it's run here, against 18 measured levels of s and p elements on a site (13 in Si or Ge), this method was 0.08 eV off on average, or 9% of the gap (36% at worst), and mostly too high, where guessing mid-gap is 32% off. That passed our mark. The tests of the method as it's run here weren't blind: the calculation, and our rules for which values count, were refined after results on those cases had been seen, though nothing was fitted to them."}, "values": {"host_band_gap_eV": 4.75, "stable_charges": [0, -1, -2], "further_charges_may_be_stable": true, "transition_levels": [{"charges": "0/-1", "above_valence_band_eV": 1.15, "below_conduction_band_eV": 3.6}, {"charges": "-1/-2", "above_valence_band_eV": 1.26, "below_conduction_band_eV": 3.49}], "capture_of_a_carrier": {"charge_before": -1, "captures": "electron", "zero_phonon_line_eV": 3.49, "relaxation_energy_eV": 1.82, "mean_phonon_energy_meV": 50, "huang_rhys_factor": 36.5, "classical_barrier_to_nonradiative_capture_eV": 0.38, "emission_peak_if_radiative_eV": 1.67, "emission_width_at_300_K_eV": 0.82}}}, "DD-RSH-CAM": {"method": {"name": "DD-RSH-CAM supercell at one k-point, with the atoms relaxed from where r²SCAN left them after a search in PBEsol, and from its own state with a further hole, and corrected for its size, with r²SCAN's changes of energy in a larger supercell of 168 atoms", "program": "Our DFT code, after the semilocal runs in VASP 6.6.1, with our own scripts for the search, the relaxations and the size correction", "known_error": "As it's run here, against 16 measured levels of s and p elements on a site (13 in Si or Ge), this method was 0.10 eV off on average, or 10% of the gap (42% at worst), and mostly too high, where guessing mid-gap is 31% off. That passed our mark. It gave no value for 2 more. The tests of the method as it's run here weren't blind: the calculation, and our rules for which values count, were refined after results on those cases had been seen, though nothing was fitted to them."}, "values": {"host_band_gap_eV": 5.64, "stable_charges": [0, -1, -2], "further_charges_may_be_stable": true, "transition_levels": [{"charges": "0/-1", "above_valence_band_eV": 1.58, "below_conduction_band_eV": 4.06}, {"charges": "-1/-2", "above_valence_band_eV": 2.17, "below_conduction_band_eV": 3.47}], "capture_of_a_carrier": {"charge_before": -1, "captures": "electron", "zero_phonon_line_eV": 3.47, "relaxation_energy_eV": 1.99, "mean_phonon_energy_meV": 50, "huang_rhys_factor": 39.9, "classical_barrier_to_nonradiative_capture_eV": 0.27, "emission_peak_if_radiative_eV": 1.48, "emission_width_at_300_K_eV": 0.86}}}}, "formation_energy_from_the_elements_in_mid_gap": {"about": "The guest comes from its element at 0 K, and any atom that it replaces returns to its own, so no compound limits their chemical potentials. The Fermi level is in the middle of HSE06's gap, and each method has its own lowest charge there. The elements have r²SCAN's structures and magnetic orders in each method, but for weak moments and moves worth under 0.05 eV, and any change that r²SCAN found in a larger supercell is added in each, unless the notes on HSE06 say otherwise. Unless it's noted otherwise, the r²SCAN and rev-vdW-DF2 values are VASP's, shifted by our DFT code's difference from it on single points in r²SCAN. The HSE06 value comes from the same code and supercells as its levels, with no dispersion forces. The rev-vdW-DF2 value comes from single points in VASP on r²SCAN's structures and spins, at each charge within 0.5 eV of the lowest in r²SCAN. HSE06's and rev-vdW-DF2's formation energies haven't been checked against measurements. HSE06's value rests on elemental Ta, and a hybrid is poorly suited to a metal with partly filled d bands.", "r²SCAN": {"program": "VASP, shifted towards our DFT code", "charge": -2, "energy_eV": 5.82}, "HSE06": {"program": "our DFT code", "charge": -2, "energy_eV": 5.9, "by_charge_with_fermi_level_at_valence_band_top_eV": {"0": 8.25, "−1": 9.39, "−2": 10.65}}, "rev-vdW-DF2": {"program": "VASP, shifted towards our DFT code", "charge": -2, "energy_eV": 5.58}, "agreement": {"on_the_sign": "they agree", "spread_eV": 0.32, "spread_as_percent_of_the_mean_size": 6}}, "explaining_quantities": {"about": "These are for the first supercell, and the charges that came out stable, except those whose energy is only an estimate. Each functional relaxes from the last one's structure, and stops once it's predicted to gain under 8 meV more (16 in r²SCAN, after its first step), so distances may be a few hundredths of an Å off its own minimum, or still the last one's. One k-point can split bonds that should be equal, by as much as 6% for a soft centre in a narrow gap, and so a splitting of that size doesn't show a real distortion. A guest's move off its site may be false too. Orbitals are Kohn–Sham ones at the supercell's one k-point, which misses the band edges, and count from that functional's own valence-band top with no correction for the cell's charge, so they aren't transition levels. The nearest atoms needn't all be bonded.", "host_band_edges_on_r²SCAN's_structure_with_the_mean_potentials_aligned": {"r²SCAN": {"valence_band_top_eV": 0.0, "conduction_band_bottom_eV": 3.63}, "HSE06": {"valence_band_top_eV": -0.72, "conduction_band_bottom_eV": 4.02}}, "host_static_permittivity_in_r²SCAN_principal_values": [20.1, 29.1, 47.3], "r²SCAN": {"moments_and_shares": "within VASP's atomic spheres", "nearest_atoms_of_the_replaced_atom_Å": {"O": [1.84, 1.91, 1.99, 1.99, 2.13, 2.16]}, "by_charge": {"0": {"nearest_atoms_Å": {"O": [1.85, 1.89, 1.9, 2.07, 2.13, 2.19]}, "guest_off_its_site_Å": 0.22, "largest_move_of_a_host_atom_Å": 0.71, "the_cell's_moment_μB": 0, "highest_filled_orbital": {"eV": 0.01, "percent_on_the_guest": 0}, "lowest_empty_orbital": {"eV": 3.34, "percent_on_the_guest": 0}}, "-1": {"nearest_atoms_Å": {"O": [1.92, 1.96, 1.96, 2.0, 2.04, 2.08]}, "guest_off_its_site_Å": 0.15, "largest_move_of_a_host_atom_Å": 0.13, "the_cell's_moment_μB": 1, "moment_on_the_guest_μB": -0.01, "highest_filled_orbital": {"eV": -0.08, "percent_on_the_guest": 0}, "lowest_empty_orbital": {"eV": 1.16, "percent_on_the_guest": 1}}, "-2": {"nearest_atoms_Å": {"O": [1.9, 1.93, 1.97, 2.02, 2.09, 2.1]}, "guest_off_its_site_Å": 0.08, "largest_move_of_a_host_atom_Å": 0.18, "the_cell's_moment_μB": 0, "highest_filled_orbital": {"eV": -0.05, "percent_on_the_guest": 0}, "lowest_empty_orbital": {"eV": 3.73, "percent_on_the_guest": 0}}}}, "HSE06": {"moments_and_shares": "Hirshfeld's and Voronoi's, in our DFT code", "nearest_atoms_of_the_replaced_atom_Å": {"O": [1.83, 1.91, 1.98, 1.99, 2.12, 2.15]}, "by_charge": {"0": {"nearest_atoms_Å": {"O": [1.84, 1.89, 1.9, 2.06, 2.13, 2.2]}, "guest_off_its_site_Å": 0.24, "largest_move_of_a_host_atom_Å": 0.72, "the_cell's_moment_μB": 0, "highest_filled_orbital": {"eV": -0.01, "percent_on_the_guest": 0}, "lowest_empty_orbital": {"eV": 4.82, "percent_on_the_guest": 0}}, "-1": {"nearest_atoms_Å": {"O": [1.92, 1.96, 1.97, 2.01, 2.01, 2.1]}, "guest_off_its_site_Å": 0.17, "largest_move_of_a_host_atom_Å": 0.13, "the_cell's_moment_μB": 1, "moment_on_the_guest_μB": 0.01, "highest_filled_orbital": {"eV": -0.11, "percent_on_the_guest": 0}, "lowest_empty_orbital": {"eV": 2.77, "percent_on_the_guest": 1}}, "-2": {"nearest_atoms_Å": {"O": [1.88, 1.93, 1.96, 2.03, 2.09, 2.11]}, "guest_off_its_site_Å": 0.08, "largest_move_of_a_host_atom_Å": 0.19, "the_cell's_moment_μB": 0, "highest_filled_orbital": {"eV": -0.06, "percent_on_the_guest": 0}, "lowest_empty_orbital": {"eV": 4.87, "percent_on_the_guest": 0}}}}, "DD-RSH-CAM": {"moments_and_shares": "Hirshfeld's and Voronoi's, in our DFT code", "nearest_atoms_of_the_replaced_atom_Å": {"O": [1.82, 1.9, 1.98, 1.99, 2.12, 2.14]}, "by_charge": {"0": {"nearest_atoms_Å": {"O": [1.83, 1.89, 1.89, 2.05, 2.12, 2.2]}, "guest_off_its_site_Å": 0.24, "largest_move_of_a_host_atom_Å": 0.72, "the_cell's_moment_μB": 0, "highest_filled_orbital": {"eV": -0.02, "percent_on_the_guest": 0}, "lowest_empty_orbital": {"eV": 5.75, "percent_on_the_guest": 0}}, "-1": {"nearest_atoms_Å": {"O": [1.91, 1.95, 1.96, 2.0, 2.02, 2.11]}, "guest_off_its_site_Å": 0.18, "largest_move_of_a_host_atom_Å": 0.13, "the_cell's_moment_μB": 1, "moment_on_the_guest_μB": 0.01, "highest_filled_orbital": {"eV": -0.12, "percent_on_the_guest": 0}, "lowest_empty_orbital": {"eV": 4.46, "percent_on_the_guest": 1}}, "-2": {"nearest_atoms_Å": {"O": [1.88, 1.93, 1.96, 2.03, 2.08, 2.11]}, "guest_off_its_site_Å": 0.08, "largest_move_of_a_host_atom_Å": 0.19, "the_cell's_moment_μB": 0, "highest_filled_orbital": {"eV": -0.08, "percent_on_the_guest": 0}, "lowest_empty_orbital": {"eV": 5.76, "percent_on_the_guest": 0}}}}}, "structure": {"host": {"relaxed_in": "r²SCAN", "relaxed_by": "our DFT code", "cell": {"a": 12.823, "b": 4.867, "c": 5.535, "beta": 103.8}, "sites": [["Ta", "8f", 0.1403, 0.2463, 0.2657], ["O", "4e", 0, 0.1033, 0.25], ["O", "8f", 0.1103, 0.4453, 0.9752], ["O", "8f", 0.2049, 0.0705, 0.6276]], "starting_structure": "a calculated one from the Open Quantum Materials Database"}, "defect_in_r²SCAN": {"supercell_vectors_Å": [[6.411, -7.301, 0.028], [-7.755, -2.434, 5.341], [-5.068, -7.301, -5.397]], "the_16_nearest_atoms_from_the_guest_by_charge_Å": {"0": [["O", -1.77, -0.51, 0.0], ["O", 1.07, -1.37, -0.74], ["O", 0.0, 1.13, -1.52], ["O", 0.05, 1.77, 1.08], ["O", 0.36, -0.65, 1.99], ["O", 1.49, 1.37, 0.83], ["O", -1.09, -1.47, -2.72], ["O", 2.84, -1.12, 1.37], ["Ta", 2.15, 0.21, 2.64], ["O", -0.66, -3.16, 1.17], ["Ta", -3.46, 0.18, -0.15], ["Ta", 0.68, -2.18, -2.62], ["Ta", -0.64, -2.17, 2.72], ["O", -2.87, 1.73, -1.23], ["Ta", 2.86, -2.17, -0.16], ["Ta", 0.6, 2.56, -2.49]], "-1": [["O", -1.8, -0.65, -0.21], ["O", -0.72, 1.55, 0.96], ["O", 0.03, 0.95, -1.72], ["O", 0.97, -1.5, -0.89], ["O", 0.29, -0.81, 1.85], ["O", 1.8, 0.94, 0.48], ["Ta", 2.11, 0.08, 2.39], ["O", 2.8, -1.42, 1.3], ["Ta", -3.5, -0.01, -0.3], ["Ta", -0.72, -2.34, 2.54], ["O", -1.19, -1.63, -2.92], ["O", -0.75, -3.33, 1.0], ["O", 2.36, 1.57, -2.21], ["Ta", -0.73, 2.48, 2.5], ["O", 0.94, 3.37, -0.86], ["O", -2.94, 1.55, -1.42]], "-2": [["O", -0.04, 0.94, -1.65], ["O", -1.79, -0.72, -0.13], ["O", -0.71, 1.51, 1.05], ["O", 0.99, -1.56, -0.81], ["O", 0.3, -0.84, 1.89], ["O", 1.82, 0.9, 0.54], ["Ta", 2.11, 0.05, 2.45], ["O", 2.81, -1.46, 1.36], ["Ta", -3.47, -0.05, -0.25], ["O", -1.17, -1.68, -2.85], ["O", 0.96, 3.33, -0.79], ["O", -2.93, 1.51, -1.36], ["Ta", 0.55, 2.34, -2.65], ["Ta", -0.7, -2.37, 2.6], ["O", -0.73, -3.37, 1.07], ["Ta", 0.6, -2.37, -2.67]]}}}, "notes": {"on all the methods": ["Charges from 0 to −2 were calculated, in a supercell of 70 atoms whose images lie 9.7 Å apart. There, at one mean-value k-point, away from Γ, VASP relaxed 48 defect structures with PBEsol, and then, with r²SCAN, the best at each charge that the defect held. A relaxation stops, often at its first step in the second functional, once it is predicted to gain under 4 meV more in the first or 8 meV in the second (16 after its first step), and that gain is counted. One that runs out of steps may have up to 50 meV left. The size correction (after Kumagai and Oba) uses a static permittivity of 20 to 47 by axis. Of the structures in PBEsol, 20 began from random distortions, at charges of 0, −1 and −2. Where PBEsol left other forms near the best there, the lowest few were relaxed in r²SCAN too. That stage found no clearly lower state that is counted.", "No run was made at a positive charge, since the search stops where PBEsol shows no level of the defect's own for more holes, so such a state isn't ruled out.", "This Ga has no valence electron left to give once the defect's charge is −2, so at 0 the further holes are on the host's atoms.", "Only the nearest neighbours are listed, so longer bonds may be left out.", "Every value leaves out spin–orbit coupling, which in r²SCAN narrows the host's gap by 0.03 eV (1%).", "The host was relaxed with its symmetry kept. On a coarser k-mesh that both codes took, VASP's gap with the supercell's PAW files differs from our DFT code's in HSE06 by −0.093 eV (−2.0%), and in DD-RSH-CAM by −0.162 eV (−2.9%). The conduction-band bottom is set by our DFT code's gap, so depths below it from VASP's cells would change by as much against VASP's own.", "DD-RSH-CAM's share of exact exchange comes from the electronic permittivity in r²SCAN, and wasn't made self-consistent. Fitted to the screening in the random-phase approximation on r²SCAN's bands, its inverse range is 1.43 Å⁻¹.", "The search can still miss a lower structure. In 91 settled defects of a random sample, twelve further random starting structures at each charge that they held lowered the least energy at some Fermi level by over 0.1 eV in 11, in r²SCAN's first supercell. The median of those falls was 0.4 eV (17% of the gap), and the largest 1.9 eV. Counting unstable charges too, 27 of 424 states fell by over 0.1 eV. This record's values include no such further random structures.", "To scale any error here, 0.1 eV is 2.1% of this crystal's gap in HSE06. The tests and other runs of ours that the methods' notes cite mostly used earlier builds of the programs."], "on r²SCAN": ["Aligned by the mean electrostatic potential, HSE06's valence-band top lies 0.72 eV below r²SCAN's, and its conduction-band bottom 0.39 eV above r²SCAN's, whose gap is 3.63 eV with the supercell's settings. Unless it is said below, a deep level stays put while those edges move, so its depth changes by that edge's shift.", "With r²SCAN, VASP also relaxed the states that are stable or nearly so in a larger supercell, of 168 atoms whose images lie 12.8 Å apart, and corrected them likewise. That changed their energies by +0.04 eV at 0, +0.06 eV at −1 and +0.11 eV at −2. The results include those changes, while the structures and the relaxation that follows a capture are the first cell's. Any other charge takes the change of the nearest one that was repeated. Counting from the valence-band top, the first cell alone gave (0/−1) at 0.83 eV; (−1/−2) at 1.17 eV. A still larger cell might move the formation energy by up to as much again, either way.", "At a charge of −2, it has 6 O at 1.90 to 2.10 Å, where Ta had 6 O at 1.84 to 2.15 Å. At a charge of −1, with one unpaired electron and 71% of the atoms' spin on one O, it has 6 O at 1.92 to 2.08 Å, where Ta had 6 O at 1.84 to 2.15 Å. At a charge of 0, it has 6 O at 1.85 to 2.19 Å, where Ta had 6 O at 1.84 to 2.15 Å, and one O atom has moved 0.7 Å off its site, and two O have formed a bond of 1.52 Å.", "Of that relaxation, 0.37 eV is the correction for the cell's size, mostly for the ions' polarisation beyond it. The motion and its forces are only those within the cell. By the forces that set off that motion, the phonons' mean energy is 52 meV, and so the Huang–Rhys factor is 28. That makes the band 0.65 eV wide at half its height in the cold, and 0.75 eV at 300 K. The two states' parabolas cross 0.70 eV up, which is the classical barrier to capture without light. Any error in HSE06's gap passes into these energies. Stiff modes rule the phonons' mean energy, so the Huang–Rhys factor is a lower bound. In our tests of an earlier version of this method in GaN, emission peaks were 0.15 to 0.9 eV too low, or 4 to 26% of its gap.", "O₂ is taken as no richer than at 1000 K and 1 bar, and all else is at 0 K. With the Fermi level less than 1.66 eV below the conduction-band bottom its energy is below zero, so it would form until it had pushed the Fermi level back.", "In such a compound of Ta, HSE06's gap may be too wide as well as too narrow, and the levels' depths err with it. The edges' error also passes into the formation energies of charged states, and of those with a shallow or localised carrier.", "The chemical potentials rest on energies at 0 K in r²SCAN, by our DFT code, of the elements, the host and any competing phases, each relaxed within its symmetry and searched for lower magnetic states in small cells. Those phases were picked from lists of known and predicted crystals by earlier calculations and learned potentials' estimates, so one may have been missed. Unmeasured cells that seem to be only the host with a little of the guest weren't counted.", "The potentials depend on a compound of which our lists have no measured structure. If it isn't really so stable, the defect would usually cost less.", "Between the charges 0 and −1 this Ga's Bader charge changes by only 0.01 e, so the carriers that make that difference probably lie mostly on the host's atoms.", "Between the charges −1 and −2 this Ga's Bader charge changes by only 0.01 e, so the carriers that make that difference probably lie mostly on the host's atoms."], "on HSE06": ["Our DFT code then relaxed the perfect cell and three of the defect's structures in HSE06, on the same lattice. The perfect cell's atoms moved by up to 0.04 Å, which gained 0.10 eV, and the defect's structures were given the same moves beforehand. The valence-band top and the gap of 4.75 eV are HSE06's by our DFT code for the crystal's own cell, whose atoms were relaxed likewise, but on a k-mesh and with its symmetry kept. That widened the gap by 0.01 eV.", "At each structure's end our DFT code searched for a lower electronic state, with the net spin free. The atoms were held in that search, so it can miss a state that is lower only once they have moved. For the states that count it found none more than 0.03 eV lower.", "With r²SCAN, VASP also relaxed the states that are stable or nearly so in a larger supercell, of 168 atoms whose images lie 12.8 Å apart, and corrected them likewise. That changed their energies by +0.04 eV at 0, +0.06 eV at −1 and +0.11 eV at −2. HSE06 wasn't run in that cell, and its energies at those charges are given the same changes. Any other charge takes the change of the nearest one that was repeated.", "As the Fermi level rises through the gap, the defect's charge goes from 0 to −1, then −2. (0/−1) lies 1.15 eV above the valence-band top and 3.60 eV below the conduction-band bottom. (−1/−2) lies 1.26 eV above the valence-band top and 3.49 eV below the conduction-band bottom. No positive state was found to be stable in the gap.", "Counting from the valence-band top, the study from r²SCAN's energies, in HSE06's gap of 4.74 eV on r²SCAN's structure, has (0/−1) at 0.85 eV; (−1/−2) at 1.23 eV.", "At a charge of −2, it has 6 O at 1.88 to 2.11 Å, where Ta had 6 O at 1.83 to 2.15 Å. At a charge of −1, with one unpaired electron and 84% of the atoms' spin on one O, it has 6 O at 1.92 to 2.10 Å, where Ta had 6 O at 1.83 to 2.15 Å. At a charge of 0, it has 6 O at 1.84 to 2.20 Å, where Ta had 6 O at 1.83 to 2.15 Å, and one O atom has moved 0.7 Å off its site, and two O have formed a bond of 1.47 Å.", "The defect's own relaxation in HSE06 gained 0.05 eV at 0, 0.04 eV at −1 and 0.01 eV at −2.", "At a charge of −1 the defect can capture an electron from the conduction-band bottom, which frees 3.49 eV. The atoms then move, by 4.0 amu^½ Å in mass-weighted distance, and give 1.82 eV to phonons, so the emission peaks at 1.67 eV. Of that relaxation, 0.38 eV is the correction for the cell's size, mostly for the ions' polarisation beyond it. The motion and its forces are only those within the cell. By the forces that set off that motion, the phonons' mean energy is 50 meV, and so the Huang–Rhys factor is 36. That makes the band 0.71 eV wide at half its height in the cold, and 0.82 eV at 300 K. The two states' parabolas cross 0.38 eV up, which is the classical barrier to capture without light. Any error in HSE06's gap passes into these energies. Stiff modes rule the phonons' mean energy, so the Huang–Rhys factor is a lower bound. This hybrid's light, as it's calculated here, wasn't checked against measurement.", "The charge −1 is stable by only 0.06 eV, which is within this method's error, so it may not be stable at all. In such a compound of Ta, HSE06's gap may be too wide as well as too narrow, and the levels' depths err with it.", "The search can miss holes that are trapped on separate anions, and the hybrid was given a further start for them only where its notes say so, on one choice of atoms. So a state with several holes may lie lower than any here, by some tenths of an eV or more, which would move or add levels on the valence band's side."], "on DD-RSH-CAM": ["Our DFT code then relaxed the perfect cell and four of the defect's structures in DD-RSH-CAM, on the same lattice. The perfect cell's atoms moved by up to 0.07 Å, which gained 0.39 eV, and the defect's structures were given the same moves beforehand. The valence-band top and the gap of 5.64 eV are DD-RSH-CAM's by our DFT code for the crystal's own cell, whose atoms were relaxed likewise, but on a k-mesh and with its symmetry kept. That widened the gap by 0.02 eV. DD-RSH-CAM's share of exact exchange falls from 100% at short range to 19% at long range, which is the inverse of the crystal's electronic permittivity, and is half way between at 0.3 Å. Where a band edge is made of d levels whose shell isn't full, DD-RSH-CAM's gap can be far too wide: by 1 to 3 eV in the monoxides from MnO to NiO (Liu et al., 2020, J. Phys.: Condens. Matter 32, 015502). In our tests it is 0.7 eV too wide in TiO₂, whose shell is empty, and in LiCoO₂, whose cobalt has no moment, it is 6.5 eV where HSE06 gives 4.2.", "At each structure's end our DFT code searched for a lower electronic state, with the net spin free. The atoms were held in that search, so it can miss a state that is lower only once they have moved. For the states that count it found none more than 0.03 eV lower.", "At a charge of 0 the defect was also relaxed from this hybrid's state at a charge of −1, with a further hole put on another O nearby, which gave no clearly lower state with that hole trapped.", "With r²SCAN, VASP also relaxed the states that are stable or nearly so in a larger supercell, of 168 atoms whose images lie 12.8 Å apart, and corrected them likewise. That changed their energies by +0.04 eV at 0, +0.06 eV at −1 and +0.11 eV at −2. DD-RSH-CAM wasn't run in that cell, and its energies at those charges are given the same changes. Any other charge takes the change of the nearest one that was repeated.", "As the Fermi level rises through the gap, the defect's charge goes from 0 to −1, then −2. (0/−1) lies 1.58 eV above the valence-band top and 4.06 eV below the conduction-band bottom. (−1/−2) lies 2.17 eV above the valence-band top and 3.47 eV below the conduction-band bottom. No positive state was found to be stable in the gap.", "Counting from the valence-band top, the study from r²SCAN's energies, in HSE06's gap of 4.7 eV, has (0/−1) at 0.85 eV; (−1/−2) at 1.23 eV.", "At a charge of −2, it has 6 O at 1.88 to 2.11 Å, where Ta had 6 O at 1.82 to 2.14 Å. At a charge of −1, with one unpaired electron and 87% of the atoms' spin on one O, it has 6 O at 1.91 to 2.11 Å, where Ta had 6 O at 1.82 to 2.14 Å. At a charge of 0, it has 6 O at 1.83 to 2.20 Å, where Ta had 6 O at 1.82 to 2.14 Å, and one O atom has moved 0.7 Å off its site, and two O have formed a bond of 1.46 Å.", "The defect's own relaxation in DD-RSH-CAM gained 0.07 eV at 0, 0.08 eV at −1 and 0.02 eV at −2.", "At a charge of −1 the defect can capture an electron from the conduction-band bottom, which frees 3.47 eV. Of that relaxation, 0.38 eV is the correction for the cell's size, mostly for the ions' polarisation beyond it. The motion and its forces are only those within the cell. By the forces that set off that motion, the phonons' mean energy is 50 meV, and so the Huang–Rhys factor is 40. That makes the band 0.74 eV wide at half its height in the cold, and 0.86 eV at 300 K. The two states' parabolas cross 0.27 eV up, which is the classical barrier to capture without light. Any error in DD-RSH-CAM's gap passes into these energies. Stiff modes rule the phonons' mean energy, so the Huang–Rhys factor is a lower bound. This hybrid's light, as it's calculated here, wasn't checked against measurement.", "The search can miss holes that are trapped on separate anions, and the hybrid was given a further start for them only where its notes say so, on one choice of atoms. So a state with several holes may lie lower than any here, by some tenths of an eV or more, which would move or add levels on the valence band's side."]}, "run_times": ["HSE06 single point, with a search for lower states, in our DFT code, 2 runs (70 atoms): 562 to 1,319 s each on 8 vCPUs (AMD EPYC, Intel Xeon).", "HSE06 relaxation, with a search for lower states, in our DFT code, 4 runs (70 atoms): 305 to 1,717 s each on 8 vCPUs (AMD EPYC, Intel Xeon).", "HSE06 band edges of the host in our DFT code (14 atoms): 24 s on 16 vCPUs (AMD EPYC).", "HSE06 relaxation of the host's own cell in our DFT code (14 atoms): 191 s on 8 vCPUs (Intel Xeon).", "HSE06 band edges of the host in our DFT code (14 atoms): 157 s on 8 vCPUs (Intel Xeon).", "DD-RSH-CAM single point, with a search for lower states, in our DFT code, 2 runs (70 atoms): 770 to 2,035 s each on 8 vCPUs (AMD EPYC, Intel Xeon).", "DD-RSH-CAM relaxation, with a search for lower states, in our DFT code, 5 runs (70 atoms): 640 to 9,910 s each on 8 vCPUs (AMD EPYC, Intel Xeon).", "DD-RSH-CAM band edges of the host in our DFT code (14 atoms): 86 s on 16 vCPUs (AMD EPYC).", "DD-RSH-CAM relaxation of the host's own cell in our DFT code (14 atoms): 487 s on 8 vCPUs (Intel Xeon).", "DD-RSH-CAM band edges of the host in our DFT code (14 atoms): 159 s on 8 vCPUs (AMD EPYC).", "HSE06 single point of a reference in our DFT code, 2 runs (1 to 4 atoms): 27 to 37 s each on 8 vCPUs (AMD EPYC).", "r²SCAN single point, with a search for lower states, in our DFT code, 4 runs (70 atoms): 154 to 467 s each on 8 vCPUs (Intel Xeon).", "r²SCAN single point of a reference in our DFT code, 2 runs (1 to 4 atoms): 4 s each on 8 vCPUs (AMD EPYC).", "G₀W₀ of the host in our DFT code (14 atoms): 18 s on 16 vCPUs (AMD EPYC).", "G₀W₀ of a doped supercell in our DFT code (70 atoms): 70 s on 16 vCPUs (Intel Xeon)."]}